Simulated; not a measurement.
{"formula": "La4Ge3S12", "space_group": "R3c", "property": "band gap", "method": {"name": "HSE06, without phonons or spin–orbit coupling, but for the values that name the coupling", "program": "dft", "known_error": "In our tests on 150 semiconductors to which it gave 1 to 4 eV, HSE06 missed the measured gap by 0.3 eV on average, and was up to about 1 eV too narrow in ionic ones."}, "notes": ["Coordinates of k are in the reciprocal axes of the conventional cell."], "values": {"band_gap_eV": 3.01, "gap_type": "indirect", "valence_top_at": "Γ", "conduction_bottom_at": "zone-boundary point k = (0.5, 0.5, 0)", "least_direct_gap_eV": 3.08, "least_direct_gap_at": "Γ", "band_gap_with_spin_orbit_eV": 2.97}, "structure": {"cell": {"a": 19.599, "c": 8.142}, "sites": [["La", "6a", 0, 0, 0], ["La", "18b", 0.0032, 0.2311, 0.2056], ["Ge", "18b", 0.1462, 0.4667, 0.3222], ["S", "18b", 0.0633, 0.3946, 0.5182], ["S", "18b", 0.0857, 0.2011, 0.501], ["S", "18b", 0.1242, 0.0606, 0.7506], ["S", "18b", 0.1539, 0.3794, 0.1645]], "relaxed_in": "r²SCAN", "starting_structure": "a calculated one from the Materials Project"}, "ground_state": {"method": "r²SCAN", "program": "dft", "energy_above_hull_meV_per_atom": 0, "band_gap_eV": 2.35, "magnetic_order": "none"}, "notes_on_the_results": {"notes": ["The gap with spin–orbit coupling is HSE06's, less the 0.04 eV that the coupling takes from the gap in r²SCAN on this structure."]}, "run_times": {"this_property": ["HSE06 single point with band energies (38 atoms, 3×3×3 k-mesh, bands at 5 k-points): 2.0 min on 32 vCPUs (AMD EPYC).", "r²SCAN+SOC single point with band energies (38 atoms, 3×3×3 k-mesh, with a search for the band edges over many further k-points): 4.5 min on 16 vCPUs (AMD EPYC).", "Together these used 2.3 vCPU-hours.", "Of these, the runs added for a study of the band edges with spin–orbit coupling (methods run: r²SCAN+SOC) used 72 vCPU-minutes.", "A calculation may also rest on runs that weren't added for it."]}}